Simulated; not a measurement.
{"series": "XPS lines: one dangling bond's passivants (at H115, a dangling bond on O, backed by one Si) in a stack of SiO₂ on Si(001) (model 3), by the passivant", "what_changes": "the passivant. The atom with the hole differs too, as each member says", "about": "These values are gathered from the members' own records, and the series may have further members that aren't given here. A pair of members is compared in the methods that have both. The methods disagree on it if two put it in opposite orders, each by more than any stated margin, and it's otherwise too close to tell if one is within that margin. Signs are counted likewise. A percentage is null where the mean size is within the margin. Agreement between methods doesn't show that they're right.", "quantities": [{"quantity": "the change that the defect makes in an atom's O 1s binding energy, in eV, with the defect in charge 0", "methods_and_checks": ["XPS binding energies by ΔSCF in VASP 6.6.1, with plane waves to 420 eV and PAW potentials, in the screened hybrid HSE06, the meta-GGA r²SCAN and the GGA PBEsol, each self-consistent. A binding energy is the total energy with one core electron taken from one atom, less the ground state's, with the atoms held. The valence electrons relax about the hole. The hole is spherical and has no spin, and the other core electrons are frozen, so there are no multiplets, spin–orbit splittings, satellites or widths. The structures were relaxed beforehand in our DFT code's HSE06. The runs have the one k-point (¼, ¼, ¼). The electron leaves the cell, and the hole's periodic images are removed by this study's own solution of Komsa and Pasquarello's model, with the layers' calculated optical permittivities. That leaves a lone hole at its nearest interface, with the thick layer on each side going on for ever, and with any layer of under 8.5 Å between them as it is. No layer has free carriers. The defect has the lowest form that a search found near its site, from starts that were built by rule or proposed by learned potentials. It's named as it was built, and its bonds show what it became. Only a few of the added and near atoms have a hole. Most near ones were picked for a bond to an added atom or for the largest change of their potential in our DFT code, so they aren't typical. Each charge has the spin that a search for lower electronic states found in our DFT code, and keeps it with the hole. Of the charges that stayed at the defect, those given are up to three that HSE06 has lowest as the Fermi level crosses the gap of Si, with the one at its top, and the neutral one of a bare O vacancy. None under −4 was tried, and those over +4 only for some impurities and added protons. The defect's own images are removed by that model too, with static permittivities, and its cell is lined up with the clean stack at the far atoms. Each binding energy is calculated as a difference from the same line in a gas, and put on an absolute scale by the measured O 1s at 539.9 eV in H₂O (as given in Huang, J. Chem. Theory Comput., 20, 7990, 2024). A shift uses no measured value. The valence edge of Si is its bulk's, at the layer's middle in the clean stack, in each functional's own bands, and a crystal's includes spin–orbit coupling. Its distance from this cell's last filled level is our DFT code's, with r²SCAN's for PBEsol. A measurement from the Fermi level is higher by that level's height over the edge. Against measurements, this study's HSE06 values (r²SCAN's at metals) were off on average by 0.32 eV (28.4%) in 55 shifts of atoms at interfaces or defects (with the right sign in 50 of the 51 of 0.3 eV or more), 0.33 eV (12.1%) in 16 shifts between layers (with the right sign in 16 of the 16 of 0.3 eV or more) and 0.42 eV (42% of a typical shift of 1 eV) in 38 lines counted from another element's or from a metal's Fermi level. Our marks are 25% with nine right signs in ten for each of the first two groups, and 0.5 eV for the third. By those, the first misses. Without GeO₂'s values, whose miss led us to change Ge's PAW file, the first group was 0.29 eV (26.6%) off, and the first misses. 49 more measured values have no calculated one. A measured peak's assignment to a bonding is itself often inferred, and some were measured on another shell, as Ga's and Ge's 3d. Of the shifts in the first two groups, O's 12 were 0.50 eV (32.1%) off. As a test of the frozen core, HSE06's shifts between gas molecules were set against all-electron ΔSCF in PySCF: O 1s was, on average over 15 shifts, 0.02 eV (1%) off. Each value is one atom's, in one small model, and atoms of one bonding differ by a few tenths of an eV in a glass. The core is frozen but for the hole."], "members": [{"member": "a dangling bond on O, backed by one Si, with Cl in place of the O (built at H115 and O114), 5.5 Å into the amorphous SiO₂ from interface 1: O148, 3.2 Å from the defect's centre, with bonds to two Si", "HSE06": -0.38, "r²SCAN": -0.38, "PBEsol": -0.38}, {"member": "a dangling bond on O, backed by one Si, with F in place of the O (built at H115 and O114), 5.4 Å into the amorphous SiO₂ from interface 1: O148, 2.9 Å from the defect's centre, with bonds to two Si", "HSE06": -0.37, "r²SCAN": -0.37, "PBEsol": -0.37}], "agreement": {"margin": 0.1, "all methods": {"on_each_member's_sign": {"agree": 2, "disagree": 0}, "on_each_pair's_order": {"agree": 0, "disagree": 0, "too_close_to_tell": 1}}, "r²SCAN against HSE06": {"on_each_member's_sign": {"agree": 2, "disagree": 0}, "on_each_pair's_order": {"agree": 0, "disagree": 0, "too_close_to_tell": 1}, "mean_difference": 0.0, "mean_absolute_difference_as_percent_of_the_mean_size": 0.0, "mean_absolute_difference_in_changes_between_members_as_percent_of_their_mean_size": null}, "PBEsol against HSE06": {"on_each_member's_sign": {"agree": 2, "disagree": 0}, "on_each_pair's_order": {"agree": 0, "disagree": 0, "too_close_to_tell": 1}, "mean_difference": 0.0, "mean_absolute_difference_as_percent_of_the_mean_size": 0.0, "mean_absolute_difference_in_changes_between_members_as_percent_of_their_mean_size": null}}}, {"quantity": "the change that the defect makes in an atom's Si 2p binding energy, in eV, with the defect in charge 0", "methods_and_checks": ["XPS binding energies by ΔSCF in VASP 6.6.1, with plane waves to 420 eV and PAW potentials, in the screened hybrid HSE06, the meta-GGA r²SCAN and the GGA PBEsol, each self-consistent. A binding energy is the total energy with one core electron taken from one atom, less the ground state's, with the atoms held. The valence electrons relax about the hole. The hole is spherical and has no spin, and the other core electrons are frozen, so there are no multiplets, spin–orbit splittings, satellites or widths. The structures were relaxed beforehand in our DFT code's HSE06. The runs have the one k-point (¼, ¼, ¼). The electron leaves the cell, and the hole's periodic images are removed by this study's own solution of Komsa and Pasquarello's model, with the layers' calculated optical permittivities. That leaves a lone hole at its nearest interface, with the thick layer on each side going on for ever, and with any layer of under 8.5 Å between them as it is. No layer has free carriers. The defect has the lowest form that a search found near its site, from starts that were built by rule or proposed by learned potentials. It's named as it was built, and its bonds show what it became. Only a few of the added and near atoms have a hole. Most near ones were picked for a bond to an added atom or for the largest change of their potential in our DFT code, so they aren't typical. Each charge has the spin that a search for lower electronic states found in our DFT code, and keeps it with the hole. Of the charges that stayed at the defect, those given are up to three that HSE06 has lowest as the Fermi level crosses the gap of Si, with the one at its top, and the neutral one of a bare O vacancy. None under −4 was tried, and those over +4 only for some impurities and added protons. The defect's own images are removed by that model too, with static permittivities, and its cell is lined up with the clean stack at the far atoms. Each binding energy is calculated as a difference from the same line in a gas, and put on an absolute scale by the measured Si 2p at 107.3 eV in SiH₄ (as given in Ozaki, arXiv:1607.05544, 2016). A shift uses no measured value. The valence edge of Si is its bulk's, at the layer's middle in the clean stack, in each functional's own bands, and a crystal's includes spin–orbit coupling. Its distance from this cell's last filled level is our DFT code's, with r²SCAN's for PBEsol. A measurement from the Fermi level is higher by that level's height over the edge. Against measurements, this study's HSE06 values (r²SCAN's at metals) were off on average by 0.32 eV (28.4%) in 55 shifts of atoms at interfaces or defects (with the right sign in 50 of the 51 of 0.3 eV or more), 0.33 eV (12.1%) in 16 shifts between layers (with the right sign in 16 of the 16 of 0.3 eV or more) and 0.42 eV (42% of a typical shift of 1 eV) in 38 lines counted from another element's or from a metal's Fermi level. Our marks are 25% with nine right signs in ten for each of the first two groups, and 0.5 eV for the third. By those, the first misses. Without GeO₂'s values, whose miss led us to change Ge's PAW file, the first group was 0.29 eV (26.6%) off, and the first misses. 49 more measured values have no calculated one. A measured peak's assignment to a bonding is itself often inferred, and some were measured on another shell, as Ga's and Ge's 3d. Of the shifts in the first two groups, Si's 36 were 0.20 eV (10.8%) off. As a test of the frozen core, HSE06's shifts between gas molecules were set against all-electron ΔSCF in PySCF: Si 2p was, on average over 5 shifts, 0.26 eV (12%) too large. Each value is one atom's, in one small model, and atoms of one bonding differ by a few tenths of an eV in a glass. The core is frozen but for the hole."], "members": [{"member": "a dangling bond on O, backed by one Si, with Cl in place of the O (built at H115 and O114), 5.5 Å into the amorphous SiO₂ from interface 1: Si124, bonded to the added Cl, with bonds to three O and one Cl", "HSE06": 0.44, "r²SCAN": 0.43, "PBEsol": 0.41}, {"member": "a dangling bond on O, backed by one Si, with F in place of the O (built at H115 and O114), 5.4 Å into the amorphous SiO₂ from interface 1: Si124, bonded to the added F, with bonds to three O and one F", "HSE06": 0.67, "r²SCAN": 0.66, "PBEsol": 0.63}], "agreement": {"margin": 0.1, "all methods": {"on_each_member's_sign": {"agree": 2, "disagree": 0}, "on_each_pair's_order": {"agree": 1, "disagree": 0}}, "r²SCAN against HSE06": {"on_each_member's_sign": {"agree": 2, "disagree": 0}, "on_each_pair's_order": {"agree": 1, "disagree": 0}, "mean_difference": -0.01, "mean_absolute_difference_as_percent_of_the_mean_size": 1.8, "mean_absolute_difference_in_changes_between_members_as_percent_of_their_mean_size": 0.0}, "PBEsol against HSE06": {"on_each_member's_sign": {"agree": 2, "disagree": 0}, "on_each_pair's_order": {"agree": 1, "disagree": 0}, "mean_difference": -0.035, "mean_absolute_difference_as_percent_of_the_mean_size": 6.3, "mean_absolute_difference_in_changes_between_members_as_percent_of_their_mean_size": 4.3}}}]}